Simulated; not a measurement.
{"formula": "BaCoO2Br", "space_group": "Cmcm", "property": "relaxed structure and formation energy", "method": {"name": "r²SCAN+U (U = 2.3 eV on Co)", "program": "dft", "known_error": "On oxides and halides with a U in our tests, it missed measured formation enthalpies by 0.03 eV per atom and volumes by 1% on average. Its competing phases and elements may have used any of our builds. Put on one zero, their energies agreed within 0.13 meV per atom in nine of ten, but about one magnetic run in fifty ended in another state."}, "notes": ["A learned potential took the relaxation's first steps, and DFT finished it. No distortion of lower symmetry was looked for, except any that an order of spins or orbitals brings, so the crystal may be unstable against one.", "The hull is built from a list of measured and predicted phases of these elements, in the same method. Most of those were relaxed by a learned potential and then loosely by DFT, which in a few left the potential's cell as it was.", "The energies of the metals with a U, and of O₂, F₂ and Cl₂, each have a shift that is fitted to measured formation enthalpies.", "The formation energy is relative to bcc Ba, Co's fitted energy, O₂'s fitted energy and solid Br₂.", "Our list of phases has no other structure of this formula, so none was compared.", "In our tests on oxides, the gap in r²SCAN with a U missed measured ones by 0.5 eV on average, and was about as often too wide as too narrow.", "r²SCAN+U can choose the wrong magnetic order, or give one to a crystal that really has none."], "caution": "Some of these results are doubtful; see the notes after them.", "structure": {"cell": {"a": 5.84, "b": 13.941, "c": 5.414}, "sites": [["Ba", "4c", 0, 0.1199, 0.25], ["Co", "4c", 0, 0.492, 0.25], ["O", "8e", 0.2889, 0, 0], ["Br", "4c", 0, 0.7436, 0.25]], "relaxed_in": "r²SCAN+U (U = 2.3 eV on Co)", "before_relaxation": {"source": "a calculated one from the Alexandria database", "space_group": "Cmcm", "cell": {"a": 5.886, "b": 14.279, "c": 5.447}, "sites": [["Ba", "4c", 0, 0.1206, 0.25], ["Co", "4c", 0, 0.4919, 0.25], ["O", "8e", 0.288, 0, 0], ["Br", "4c", 0, 0.744, 0.25]]}}, "values": {"formation_energy_eV_per_atom": -2.016, "energy_above_hull_meV_per_atom": 15, "band_gap_eV": 2.17, "gap_is_direct": true, "least_direct_gap_eV": 2.17, "density_g_per_cm3": 4.64, "volume_Å3_per_atom": 22.04, "magnetic_order": "antiferromagnetic", "kind_of_order_is_decided_in_this_method": true, "net_moment_μB_per_formula_unit": 0.0, "dimensions_of_bonding": 3, "is_polar": false, "nearest_neighbours_Å": {"Co–O": 1.83, "Ba–O": 2.73, "Ba–Br": 3.31}, "neighbours": {"Ba": "4 O at 2.73 Å and 4 Br (2 at 3.31 and 2 at 3.39 Å) [BaO₄Br₄ square antiprism]", "Co": "4 O at 1.83 Å [CoO₄ square, angles 84 to 95°]", "O": "2 Co at 1.83 Å (96° apart) and 2 Ba at 2.73 Å", "Br": "4 Ba (2 at 3.31 and 2 at 3.39 Å)"}, "shortest_distances_of_other_pairs_Å": {"Co–Co": 2.72, "Ba–Co": 3.42}, "lowest_mixture_of_other_formulas": [{"formula": "Ba4OBr6", "space_group": "P6_3mc", "share_of_atoms": 0.367, "formation_energy_eV_per_atom": -2.68, "structure_is_from": "the Materials Project"}, {"formula": "Co3O4", "space_group": "Fd-3m", "share_of_atoms": 0.327, "formation_energy_eV_per_atom": -1.309, "structure_is_from": "the Materials Project"}, {"formula": "Ba8Co7O21", "space_group": "Cc", "share_of_atoms": 0.24, "formation_energy_eV_per_atom": -2.042, "structure_is_from": "the Materials Project"}, {"formula": "BaCoO3", "space_group": "P6_3/mmc", "share_of_atoms": 0.067, "formation_energy_eV_per_atom": -1.956, "structure_is_from": "the Materials Project"}], "energy_above_that_mixture_meV_per_atom": 15}, "notes_on_the_results": {"notes": ["One compound that might be among its lowest competing phases, Ba₂Co₄O₇Br (structure by analogy, space group R-3m, with 28 atoms in its primitive cell), went uncalculated, so the energy above the hull may be too low.", "Through its 4 O and 4 Br, Ba shares edges with 6 Ba and 2 Co, and corners with 4 Ba and 4 Co. Through its 4 O, Co shares edges with 2 Ba and 2 Co, and corners with 4 Ba.", "The relaxed crystal is itself among the listed phases, one from Alexandria.", "Occupations of the d shells' natural orbitals, out of 1 for each spin, with U = 2.3 eV on Co: Co, majority 1.00 × 3, 0.97, 0.55 and minority 1.00, 0.96, 0.37, 0.14 × 2.", "The electrons with a U may settle in several states, and this is the lowest that a search found in this cell.", "The band gap is direct, at a point near k = (0.46, 0.01, 0.5). The valence bands are as high at the zone-boundary point k = (0.5, 0.5, 0.5), to within 0.01 eV. The conduction bands are as low at the zone-boundary point k = (0.5, 0.5, 0.5), to within 0.01 eV. Here k is in the reciprocal axes of the conventional cell."]}, "run_times": {"relaxation_and_ground_state": ["The learned potential PET-OMat, first guess at the structure, which DFT may not use (10 atoms): 9 s on 4 vCPUs (AMD EPYC).", "r²SCAN+U single point, 20 runs (spin-polarised): from 14 s (10 atoms, 24 k-points, light settings) to 61 s (10 atoms, 200 k-points) on 4 vCPUs (Intel Xeon), summing to 9.3 min.", "r²SCAN+U single point, 6 runs (20 atoms, spin-polarised, light settings): from 7 s (30 k-points) to 24 s (64 k-points) on 16 vCPUs, summing to 73 s.", "r²SCAN+U search for the lowest filling of the orbitals, 3 runs (10 atoms, spin-polarised, light settings): from 23 s to 8.8 min (both of those: 3×3×3 k-mesh) on 4 vCPUs (Intel Xeon), summing to 13 min.", "r²SCAN+U relaxation, 2 runs (10 atoms, 48 k-points, spin-polarised): 29 s (4 steps) and 39 s (6 steps) on 4 vCPUs (Intel Xeon).", "r²SCAN+U single point (10 atoms, 48 k-points, light settings): 15 s on 4 vCPUs (Intel Xeon).", "r²SCAN+U single point with band energies, 2 runs (10 atoms, 200 k-points, spin-polarised): 16 s (bands at 15 k-points) and 22 s (bands at 64 k-points) on 16 vCPUs.", "Together these used 2.1 vCPU-hours."]}}